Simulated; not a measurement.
{"formula": "Tl2U3SbO12", "space_group": "C2/m", "property": "electric field gradients and quadrupole couplings", "method": {"name": "r²SCAN+U (U = 1 eV on uranium)", "program": "dft", "known_error": "In our tests on 74 crystals, none a known magnet or with a U, 83 quadrupole couplings lay typically 10% from the measured ones, but small ones can be far off, and in four salts with nearly degenerate d orbitals Fe's Mössbauer splittings were mostly 1.6 to 3 times too large."}, "notes": ["The gradients are for atoms at rest. Vzz is the tensor's principal value of largest size. A coupling is the size of eQVzz/h, for the isotope's tabulated quadrupole moment Q (Stone, IAEA, INDC(NDS)-0833, 2021). A site's number counts its element's sites in the structure's order.", "Spin–orbit coupling is left out, which can move the gradients at and beside Tl, U and Sb. In our tests it moved some heavy elements' by next to nothing, and Bi's in Bi₂Se₃ by over half.", "We haven't compared a gradient at Tl with measurement, so the known error doesn't cover it.", "The gradients are those of the magnetic state, whose order, uneven filling of the orbitals or slight distortion can give a site a gradient or an asymmetry that the structure's symmetry forbids. Where it makes a site's atoms differ, the largest is given. An NQR line leaves out the hyperfine field of that order, which would split it.", "The remaining notes are on the crystal's structure and ground state.", "The ground state's moments on uranium are the spins alone, without the orbital moments that spin–orbit coupling brings. The real moments on uranium, and their order, may be quite different, or they may vanish.", "In our tests on UO₂, CeO₂ and CeF₃, the gap in r²SCAN+U was about 1 to 3 eV too narrow (against the measured gaps in Chen and Kaltsoyannis, J. Phys. Chem. C 126, 11426, 2022; Lukens et al., Chemical Science, 2023; and Itoh et al., Journal of Luminescence, 2009).", "With spin–orbit coupling a gap in r²SCAN+U is usually too narrow, so it needn't be nearer the real one than the gap without.", "r²SCAN+U can choose the wrong magnetic order, or give one to a crystal that really has none.", "With a U, an order of the f orbitals can distort a crystal far more than it really does."], "caution": "Some of these results are doubtful; see the notes after them.", "structure": {"cell": {"a": 13.171, "b": 7.969, "c": 7.702, "beta": 123.42}, "sites": [["Tl", "4i", 0.3084, 0, 0.9672], ["U", "2a", 0, 0, 0], ["U", "4f", 0.25, 0.25, 0.5], ["Sb", "2c", 0, 0, 0.5], ["O", "4i", 0.0613, 0, 0.7993], ["O", "4i", 0.3119, 0, 0.569], ["O", "8j", 0.1234, 0.1741, 0.5633], ["O", "8j", 0.1319, 0.1929, 0.1905]], "relaxed_in": "r²SCAN+U (U = 1 eV on uranium)", "starting_structure": "a calculated one from the Alexandria database"}, "values": {"sites": {"Tl": {"Vzz_1e21_V_per_m2": -7.24, "asymmetry": 0.47}, "U1": {"Vzz_1e21_V_per_m2": null}, "U2": {"Vzz_1e21_V_per_m2": null}, "Sb": {"Vzz_1e21_V_per_m2": 2.46, "asymmetry": 0.41, "Vzz_axis": "along b", "isotope": "121Sb", "quadrupole_coupling_size_MHz": 32.3, "highest_NQR_line_MHz": 9.4}, "O1": {"Vzz_1e21_V_per_m2": 7.88, "asymmetry": 0.37, "isotope": "17O", "quadrupole_coupling_size_MHz": 4.88, "highest_NQR_line_MHz": 1.43}, "O2": {"Vzz_1e21_V_per_m2": 2.45, "asymmetry": 0.22, "isotope": "17O", "quadrupole_coupling_size_MHz": 1.52, "highest_NQR_line_MHz": 0.451}, "O3": {"Vzz_1e21_V_per_m2": 8.12, "asymmetry": 0.07, "isotope": "17O", "quadrupole_coupling_size_MHz": 5.03, "highest_NQR_line_MHz": 1.51}, "O4": {"Vzz_1e21_V_per_m2": 2.05, "asymmetry": 0.66, "isotope": "17O", "quadrupole_coupling_size_MHz": 1.27, "highest_NQR_line_MHz": 0.355}}}, "ground_state": {"method": "r²SCAN+U", "program": "dft", "energy_above_hull_meV_per_atom": 36, "magnetic_order": "ferromagnetic", "kind_of_order_is_decided_in_this_method": false}, "notes_on_the_results": {"notes": ["In 10²¹ V/m², Vzz comes out as −13.4 (asymmetry 0.72) at U1 and −26.3 (asymmetry 0.99) at U2. That isn't given as a value, since the f shell may be partly filled, and this calculation can't be relied on for which of its orbitals are filled.", "By Löwdin's projections, Sb's p orbital along the axis of Vzz holds 0.57 electrons, and the two across it 0.58 each on average. These counts move charge from anions to cations, so they compare only between sites with like neighbours, and to about 0.03 electron. In our tests an imbalance of under 0.2 electron followed the gradient poorly.", "Where the asymmetry is near 1, Vzz's sign and axis say little.", "The remaining notes are on the crystal's structure and ground state.", "The crystal's relaxation moved far from the starting structure.", "The crystal's relaxation began in space group R-3m with 18 atoms in the primitive cell, and didn't keep that symmetry.", "The magnetic order is undecided, since the lowest states are too close to rank with confidence. The spins lie 7.7 Å or more apart and hardly couple, so they would be paramagnetic at all but the lowest temperatures.", "The electrons with a U may settle in several states, and this is the lowest that a search found in this cell."]}, "run_times": {"this_property": ["r²SCAN+U single point with electric field gradients (18 atoms, 128 k-points, spin-polarised): 65 s on 16 vCPUs (Intel Xeon).", "r²SCAN+U single point (18 atoms, 128 k-points, spin-polarised): 62 s on 16 vCPUs (Intel Xeon).", "Together these used 34 vCPU-minutes."]}}